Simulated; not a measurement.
{"formula": "Al2O3", "space_group": "P2/c", "property": "effective masses", "method": {"name": "r²SCAN without spin–orbit coupling or phonons, as the bare bands' conductivity masses, averaged over each edge's carriers at 300 K", "program": "The DFT code and BoltzTraP2 26.3.1", "known_error": "In our tests against HSE06 with spin–orbit coupling, r²SCAN's mean masses were 8% off for the electrons of 12 semiconductors and 13% off for the holes of nine, which were mostly too light."}, "notes": ["A carrier's mass is the harmonic mean over directions.", "The distance to the next band is the least at one k-point, among the states within 0.1 eV of the edge.", "Values are capped at 50 mₑ. A heavier mass is only rough, and the interpolation's noise can make it far too light.", "The calculated cell is nearly 6 copies of a smaller one. That folds the bands, so the next band can be the same one, brought from another wavevector.", "The remaining notes are on the crystal's structure and ground state.", "The gap in r²SCAN is typically 20 to 30% too narrow, by our tests."], "structure": {"cell": {"a": 5.603, "b": 5.603, "c": 24.011, "beta": 102.69}, "sites": [["Al", "2a", 0, 0, 0], ["Al", "2e", 0, 0.2343, 0.25], ["Al", "4g", 0.1242, 0.2421, 0.125], ["Al", "4g", 0.1703, 0.2733, 0.9201], ["Al", "4g", 0.1921, 0.2646, 0.7088], ["Al", "4g", 0.3213, 0.274, 0.579], ["Al", "4g", 0.3486, 0.0104, 0.8299], ["Al", "4g", 0.3484, 0.4821, 0.329], ["Al", "4g", 0.463, 0.2309, 0.4587], ["O", "4g", 0.078, 0.0265, 0.5819], ["O", "4g", 0.084, 0.4866, 0.588], ["O", "4g", 0.1036, 0.2359, 0.3319], ["O", "4g", 0.1154, 0.2633, 0.8374], ["O", "4g", 0.2325, 0.4813, 0.2522], ["O", "4g", 0.2329, 0.0108, 0.7524], ["O", "4g", 0.2426, 0.231, 0.9976], ["O", "4g", 0.2491, 0.2302, 0.5021], ["O", "4g", 0.4164, 0.0331, 0.9126], ["O", "4g", 0.419, 0.4976, 0.9152], ["O", "4g", 0.4226, 0.2634, 0.6652], ["O", "4g", 0.4305, 0.2363, 0.1619]], "relaxed_in": "r²SCAN", "starting_structure": "a calculated one from the Alexandria database"}, "values": {"electron_mass_mₑ": 0.41, "electron_masses_by_direction_mₑ": {"at 27° from a": 0.4, "across that direction": 0.41}, "electron_density_of_states_mass_mₑ": 0.4, "effective_density_of_conduction_states_at_300_K_per_cm3": 6.4e+18, "distance_to_the_next_conduction_band_eV": 0.2, "hole_mass_mₑ": 2.5, "hole_masses_by_direction_mₑ": {"along a": 1.7, "along b": 1.7, "normal to the ab plane": "over 50"}, "hole_density_of_states_mass_mₑ": 4.3, "effective_density_of_valence_states_at_300_K_per_cm3": 2.3e+20, "distance_to_the_next_valence_band_eV": 0.0}, "ground_state": {"method": "r²SCAN", "program": "dft", "energy_above_hull_meV_per_atom": 44, "magnetic_order": "none"}, "notes_on_the_results": {"notes": ["Holes: 1.67 mₑ along a, 1.71 along b and 310 normal to the ab plane, with a harmonic mean of 2.53. Their density-of-states mass, with all bands and valleys, is 4.32 mₑ. At the edge's own wavevector, the next band lies 0.01 eV lower. Among the states within 0.1 eV of the edge, that vertical distance falls to zero.", "The remaining notes are on the crystal's structure and ground state.", "The crystal lies 44 meV per atom above another structure of this formula, a measured one (COD 2300448) in space group R-3c."]}, "run_times": {"this_property": ["r²SCAN single point with band energies, 7 runs (80 atoms, 18 k-points): from 19 s (bands at 1 k-point) to 3.5 min (bands at 320 k-points) on 16 vCPUs (Intel Xeon), summing to 12 min.", "BoltzTraP2, band interpolation and Boltzmann transport (80 atoms, 10 bands, 539 irreducible k-points): 9 s on 4 vCPUs (Intel Xeon).", "Together these used 3.2 vCPU-hours."]}}